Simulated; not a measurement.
{"formula": "Sn3GeO8", "space_group": "Immm", "property": "core-level shift in X-ray photoemission", "of": {"line": "Ge 3d", "reference": "germanium, in space group 227"}, "method": {"name": "r²SCAN without spin–orbit coupling, with a core electron taken out of one atom in a supercell of 48 atoms, and the valence electrons relaxed (ΔSCF). Our own script subtracts the reference crystal's result", "program": "VASP 6.6.1, with our DFT code and pydefect 0.10.1 for a charged supercell's images", "known_error": "In our tests on 16 lines of oxides with a gap, 11 shifts were 0.4 to 1.5 eV above the measured ones, by 1.1 on average, and the others, which were Ti's and those of the narrow-gap Bi₂O₂Se, were up to 0.8 below them."}, "notes": ["The hole leaves the supercell charged. The screening part includes a correction of +0.61 eV for its periodic images, with the electrons' permittivity of 4.0 to 4.4 that our DFT code gives in r²SCAN.", "Where Ge is bonded to oxygen or fluorine, as here, its line is less sure than usual. In our tests on oxides, a second code's shifts differed from VASP's by 0.3 to 0.5 eV.", "Counted from the valence band's top, as the known error's measurements of such crystals are too, a shift tells as much of that top as of the atom's charge. Counted from the Fermi level, as most spectra are, the line would lie higher by up to that top's real distance from the conduction band. The top is r²SCAN's, whose error differs between kinds of state, so a small shift between two crystals with unlike tops may be the functional's.", "The reference is counted from its valence band's top, so the shift is higher than it would be from its Fermi level, by up to its gap. The reference's hole is corrected for its periodic images, and that is subtracted with it.", "A positive shift is a higher binding energy than the reference's. The initial-state part is from the level's depth in the ground state, and the screening part is positive where the hole is screened less well than in the reference. Satellites, vibrations and surfaces are left out.", "The level's depth is from the crystal's own cell, and the screening part from two runs of the supercell with the same settings, with the hole and without. There the hole's atom is a species of its own, and the others may have softer PAW files.", "The reference was calculated at its measured structure.", "The remaining notes are on the crystal's structure and ground state.", "The gap of an oxide of Zn, Cd, In or tetravalent Sn in r²SCAN is often half the real one."], "values": {"binding_energy_from_the_valence_band_top_eV": 29.46, "binding_energy_shift_eV": 0.1, "initial_state_part_eV": -0.82, "screening_part_eV": 0.92, "counted_from": "the valence band's top", "reference_counted_from": "the valence band's top"}, "structure": {"cell": {"a": 6.239, "b": 6.609, "c": 6.627}, "sites": [["Sn", "2a", 0, 0, 0], ["Sn", "4f", 0.2494, 0.5, 0], ["Ge", "2b", 0, 0.5, 0.5], ["O", "4g", 0, 0.3028, 0], ["O", "4h", 0, 0.2028, 0.5], ["O", "8m", 0.2675, 0, 0.1874]], "relaxed_in": "r²SCAN", "starting_structure": "an ordered model of a disordered alloy, made by putting other elements into a structure from the Materials Project or the Crystallography Open Database and relaxing it with the learned potential PET-OMat"}, "ground_state": {"method": "r²SCAN", "program": "our DFT code", "energy_above_hull_meV_per_atom": 35, "magnetic_order": "none"}, "run_times": {"this_property": ["Our DFT code, r²SCAN DFPT permittivity and Born charges with their ground state (12 atoms, 5×5×5 k-mesh, further k-points of its own for the field's response): 25 s on 16 vCPUs (AMD EPYC).", "Our DFT code, r²SCAN DFPT permittivity and Born charges with their ground state (2 atoms, 9×9×9 k-mesh, further k-points of its own for the field's response): 6 s on 4 vCPUs (AMD EPYC).", "pydefect, image-charge correction, 2 runs: 2 to 3 s each on 4 vCPUs (AMD EPYC).", "Its runs, timed or not, include those on its reference."]}}